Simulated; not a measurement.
{"material": "amorphous SiO₂/largely crystalline HfO₂ with an oxide layer of 50% Hg and 50% Mo", "family": "dipole layers between amorphous silica and largely crystalline hafnia", "design": {"dopant": "Mo", "codopant": "Hg", "share": 50}, "added_cations_1e14_per_cm2": {"Hg": 3.63, "Mo": 3.63}, "method": "Learned potentials made this structure. NEP89 quenched the two films, and PET-MAD relaxed them, and then, with every mass set to 25 u, melted the middle of the stack at 5000 K, held it at 3200 K for 4.5 ps, cooled it to 1400 K in 9 ps and then to 100 K, and relaxed it. r²SCAN at 500 eV (PAW, Γ point, dipole correction) then relaxed it for up to 12 steps, towards 0.12 eV/Å. Atoms tagged 0 stayed where the potentials put them, and those tagged 2 moved as one body. The undoped stacks' and crystalline oxides' values were calculated beforehand in the DFT code, with the same PAW files. A threshold shift is the vacuum step of a blank, which is the same stack with a layer of HfO₂, less this stack's.", "check_against_measurements": "This method missed its check: for six elements, differences between mean shifts were 0.32 V off, where 0.25 was allowed and predicting no change gives 0.44. That supports a large change's direction, and not its size. The other quantities are unchecked. No measured shift was compared for Hg. No measured shift was compared for Mo.", "limits": "There is no silicon channel, gate metal or fixed charge, and the layer was put at the interface by hand. The potentials have no explicit long-range electrostatics. PET-MAD's energies favour large dipoles more than r²SCAN's do, so it probably exaggerates differences between layers. The slab's free faces can set its gap. The melt's height is fixed by an assumed volume for each oxide, which the added thickness mostly repeats.", "note": "This is one small glass. Its step scatters from glass to glass by 0.6 to 1.2 V, depending on the layer, so only the mean of many is a prediction. A state's shares are as the DFT code divides it among the atoms, and another division would give other shares.", "zero_of_the_shifts": "The blank only adds HfO₂ to HfO₂, which should shift nothing, yet its vacuum step lies 0.26 ± 0.05 V from that of the stack with no layer, for an unknown cause. So the zero of these shifts is unsure by about that much, and those from the blank were mostly more negative than the measured ones.", "threshold_shift_of_all_cells_V": {"mean": -0.669, "standard_error": 0.073, "cells": 98, "mean_from_the_stack_with_no_layer": -0.416}, "r2SCAN": {"vacuum_step_hafnia_less_silica_eV": -0.801, "slab_gap_eV": 2.744, "highest_filled_state_shares": {"O": 0.95, "Si": 0.0, "Hf": 0.05, "Hg": 0.0, "Mo": 0.0}, "lowest_empty_state_shares": {"O": 0.41, "Si": 0.0, "Hf": 0.02, "Hg": 0.1, "Mo": 0.48}, "threshold_shift_V": -1.039, "largest_force_left_eV_per_angstrom": 0.078, "dopants": {"Hg": {"effective_coordination_number": 2.46, "oxygen_bond_angstrom": 2.216, "share_of_its_oxygens_on_Si": 0.08, "share_of_its_oxygens_on_Hf": 0.58}, "Mo": {"effective_coordination_number": 3.81, "oxygen_bond_angstrom": 1.779, "share_of_its_oxygens_on_Si": 0.06, "share_of_its_oxygens_on_Hf": 0.44}}, "Si_O_Si_bridges": 47, "oxygens_on_one_Si": 2, "O_O_bonds": 1}, "structure_from_the_learned_potentials": {"cell_angstrom": [10.5, 10.5, 30.0], "elements": "O Si O Si O O Si Si O Si O Si O O O O Si O O O O Si Si O O O Si O O O O O Si O O O O Si O O O O Si O O Si Si Si O O O Si O O Si O O O O O O Si Si O O O O O Si Si Si Si O Hf O O Hf O O O Hf Hf O O O Hf O Hf O Hf O O Hf O O O O Hf O O O O O Hf Hf O O Hf Hf O O Hf Hf O Hf O O Hf O O O O O O O O Hf O Hf O Hf O O O O O O Hf O O O Hf Hf Hf Hg O O Mo O Hg O O Mo O O O O O Mo Hg O O Hg O O O Mo O", "tags": "001110000111110001010111100110010101011101101011111100110110000000000011112222222112121111212222121111112121222222222121111222211122121211112111111111111111111111111111", "positions_angstrom": [[10.264, 2.8, 5.432], [2.263, 7.018, 6.977], [2.44, 3.495, 12.727], [7.38, 0.532, 12.026], [4.152, 7.163, 10.644], [3.798, 2.827, 8.222], [10.419, 5.594, 7.472], [8.931, 3.667, 5.941], [3.517, 6.931, 5.974], [4.794, 6.966, 12.123], [5.303, 1.692, 9.945], [3.944, 2.567, 9.83], [7.965, 4.565, 11.762], [4.778, 9.754, 10.659], [2.628, 7.058, 8.557], [5.298, 7.05, 7.797], [6.586, 6.3, 8.39], [8.857, 0.262, 12.685], [7.691, 7.498, 8.455], [6.419, 6.704, 12.15], [1.378, 5.684, 6.793], [9.957, 1.332, 13.293], [4.667, 9.84, 12.283], [9.053, 2.696, 9.99], [0.948, 0.009, 10.997], [4.754, 1.205, 6.28], [3.985, 2.627, 6.617], [7.256, 10.482, 10.494], [9.256, 9.001, 15.213], [5.816, 10.239, 8.251], [1.142, 0.468, 6.062], [4.527, 8.358, 12.915], [9.658, 3.0, 8.502], [3.329, 0.22, 12.567], [2.437, 2.69, 6.069], [1.061, 1.197, 13.052], [10.167, 6.987, 8.249], [7.413, 5.931, 11.124], [4.104, 3.924, 10.684], [6.074, 10.486, 12.835], [7.506, 3.908, 5.155], [1.574, 8.129, 10.537], [5.798, 0.163, 9.787], [3.308, 9.922, 7.372], [9.623, 2.776, 12.632], [5.055, 7.336, 6.21], [0.705, 9.357, 9.925], [9.065, 7.556, 9.309], [6.491, 5.616, 9.837], [7.254, 2.145, 11.915], [9.634, 8.961, 9.829], [3.125, 4.606, 11.829], [1.452, 8.335, 6.468], [1.031, 9.946, 8.469], [2.612, 6.946, 10.155], [2.689, 1.762, 10.521], [5.306, 8.948, 5.986], [2.14, 5.575, 10.901], [8.742, 6.729, 10.673], [5.923, 6.235, 5.345], [10.247, 4.506, 8.654], [1.723, 9.815, 7.047], [6.281, 4.722, 5.916], [6.855, 5.044, 7.405], [4.933, 3.802, 5.988], [8.547, 2.899, 7.324], [9.44, 5.187, 6.251], [0.447, 2.175, 7.917], [0.943, 2.064, 6.348], [4.836, 10.209, 6.945], [2.068, 0.889, 11.758], [8.507, 3.075, 11.49], [0.723, 2.776, 20.976], [0.659, 9.541, 19.487], [0.691, 6.558, 24.782], [0.686, 9.0, 24.844], [9.44, 2.612, 24.421], [2.437, 6.607, 22.823], [4.186, 6.557, 24.78], [2.438, 1.36, 22.839], [2.437, 7.853, 24.412], [4.158, 4.283, 19.473], [4.163, 4.475, 17.364], [9.437, 9.332, 23.03], [8.807, 5.351, 14.812], [5.94, 2.612, 24.421], [4.245, 5.493, 21.159], [5.942, 1.705, 20.665], [5.975, 8.481, 19.109], [2.415, 6.931, 20.715], [5.934, 6.611, 22.823], [0.558, 4.372, 17.426], [0.69, 5.194, 23.305], [2.438, 4.077, 23.024], [7.688, 9.0, 24.845], [0.688, 3.756, 24.84], [7.588, 0.249, 21.181], [9.438, 7.856, 24.414], [6.136, 0.46, 18.942], [9.422, 8.383, 19.145], [7.699, 8.043, 20.957], [2.431, 5.564, 19.294], [2.422, 5.228, 15.242], [9.455, 6.924, 20.676], [4.188, 10.446, 23.321], [0.807, 0.21, 21.179], [9.44, 6.608, 22.826], [0.748, 4.253, 19.501], [7.689, 10.448, 23.324], [5.939, 4.082, 23.026], [7.689, 1.314, 24.798], [2.438, 2.609, 24.422], [0.688, 10.446, 23.322], [9.442, 4.078, 23.022], [7.691, 5.194, 23.303], [0.691, 1.312, 24.798], [4.186, 8.998, 24.842], [9.437, 1.77, 20.772], [4.189, 1.312, 24.797], [4.22, 0.235, 21.05], [9.399, 3.161, 19.246], [5.923, 5.724, 19.163], [7.646, 2.787, 20.99], [5.939, 9.336, 23.034], [7.692, 3.757, 24.836], [5.938, 1.364, 22.839], [5.937, 7.854, 24.412], [2.4, 8.386, 19.173], [7.798, 9.572, 19.569], [6.411, 8.844, 16.172], [4.188, 5.194, 23.305], [2.437, 9.332, 23.031], [7.716, 5.498, 21.104], [9.439, 1.358, 22.84], [0.662, 8.041, 20.935], [7.686, 6.559, 24.776], [4.189, 8.023, 20.901], [2.443, 1.665, 20.719], [0.634, 5.504, 21.163], [7.824, 4.941, 17.351], [4.187, 3.755, 24.838], [7.67, 4.272, 19.468], [4.068, 9.491, 19.434], [5.933, 6.976, 20.741], [2.411, 2.617, 14.675], [0.403, 10.028, 17.206], [8.058, 10.426, 17.319], [9.5, 10.328, 16.194], [4.196, 2.771, 20.943], [6.426, 6.885, 17.278], [5.043, 3.908, 14.663], [10.086, 6.946, 16.688], [9.637, 5.344, 16.902], [9.533, 5.652, 19.083], [5.92, 1.089, 15.826], [2.458, 3.061, 19.153], [9.807, 4.397, 15.234], [4.826, 6.682, 15.674], [4.058, 5.102, 15.703], [6.968, 4.482, 14.658], [5.949, 3.183, 19.185], [2.376, 0.415, 19.092], [2.454, 1.556, 17.037], [4.043, 5.664, 12.734], [9.481, 0.357, 19.409], [9.783, 1.224, 14.939], [5.962, 10.347, 16.973], [4.243, 9.99, 17.388]]}, "structure_after_r2SCAN": {"cell_angstrom": [10.5, 10.5, 30.0], "elements": "O Si O Si O O Si Si O Si O Si O O O O Si O O O O Si Si O O O Si O O O O O Si O O O O Si O O O O Si O O Si Si Si O O O Si O O Si O O O O O O Si Si O O O O O Si Si Si Si O Hf O O Hf O O O Hf Hf O O O Hf O Hf O Hf O O Hf O O O O Hf O O O O O Hf Hf O O Hf Hf O O Hf Hf O Hf O O Hf O O O O O O O O Hf O Hf O Hf O O O O O O Hf O O O Hf Hf Hf Hg O O Mo O Hg O O Mo O O O O O Mo Hg O O Hg O O O Mo O", "tags": "001110000111110001010111100110010101011101101011111100110110000000000011112222222112121111212222121111112121222222222121111222211122121211112111111111111111111111111111", "positions_angstrom": [[10.264, 2.8, 5.432], [2.263, 7.018, 6.977], [2.47, 3.628, 12.679], [7.398, 0.603, 12.048], [4.189, 7.252, 10.614], [3.798, 2.827, 8.222], [10.419, 5.594, 7.472], [8.931, 3.667, 5.941], [3.517, 6.931, 5.974], [4.859, 7.056, 12.085], [5.34, 1.73, 9.927], [3.972, 2.59, 9.822], [7.946, 4.623, 11.767], [4.805, 9.808, 10.665], [2.628, 7.058, 8.557], [5.298, 7.05, 7.797], [6.586, 6.3, 8.39], [8.878, 0.393, 12.736], [7.691, 7.498, 8.455], [6.485, 6.864, 12.086], [1.378, 5.684, 6.793], [10.005, 1.482, 13.272], [4.683, 9.901, 12.287], [9.032, 2.717, 9.981], [0.945, 0.07, 10.981], [4.754, 1.205, 6.28], [3.985, 2.627, 6.617], [7.282, 10.53, 10.516], [9.779, 9.307, 15.065], [5.816, 10.239, 8.251], [1.142, 0.468, 6.062], [4.53, 8.415, 12.902], [9.658, 3.0, 8.502], [3.332, 0.254, 12.563], [2.437, 2.69, 6.069], [1.093, 1.314, 13.012], [10.167, 6.987, 8.249], [7.433, 5.989, 11.111], [4.131, 3.973, 10.626], [6.085, 10.551, 12.845], [7.506, 3.908, 5.155], [1.604, 8.194, 10.538], [5.83, 0.199, 9.786], [3.308, 9.922, 7.372], [9.635, 2.9, 12.593], [5.055, 7.336, 6.21], [0.703, 9.396, 9.935], [9.075, 7.577, 9.296], [6.5, 5.631, 9.84], [7.25, 2.209, 11.912], [9.637, 8.982, 9.825], [3.199, 4.694, 11.773], [1.452, 8.335, 6.468], [1.031, 9.946, 8.469], [2.647, 7.023, 10.152], [2.724, 1.797, 10.526], [5.306, 8.948, 5.986], [2.187, 5.66, 10.9], [8.784, 6.731, 10.646], [5.923, 6.235, 5.345], [10.247, 4.506, 8.654], [1.723, 9.815, 7.047], [6.281, 4.722, 5.916], [6.855, 5.044, 7.405], [4.933, 3.802, 5.988], [8.547, 2.899, 7.324], [9.44, 5.187, 6.251], [0.447, 2.175, 7.917], [0.943, 2.064, 6.348], [4.836, 10.209, 6.945], [2.082, 0.928, 11.748], [8.489, 3.142, 11.47], [1.24, 3.427, 20.858], [1.167, 10.144, 19.384], [1.22, 7.237, 24.654], [1.215, 9.679, 24.715], [9.969, 3.291, 24.292], [2.966, 7.286, 22.695], [4.715, 7.236, 24.652], [2.967, 2.039, 22.711], [2.966, 8.532, 24.284], [4.671, 4.894, 19.349], [4.689, 5.012, 17.244], [9.966, 10.011, 22.902], [9.25, 5.406, 14.7], [6.469, 3.291, 24.293], [4.804, 6.147, 21.012], [6.466, 2.343, 20.538], [6.464, 9.109, 18.981], [2.936, 7.57, 20.586], [6.463, 7.29, 22.694], [1.101, 4.898, 17.319], [1.219, 5.874, 23.177], [2.967, 4.757, 22.896], [8.218, 9.679, 24.717], [1.217, 4.436, 24.712], [8.132, 0.905, 21.046], [9.966, 8.535, 24.285], [6.634, 1.065, 18.813], [9.949, 8.978, 19.041], [8.21, 8.676, 20.836], [2.961, 6.196, 19.17], [2.892, 5.556, 15.114], [9.97, 7.536, 20.538], [4.717, 11.126, 23.193], [1.296, 0.87, 21.049], [9.97, 7.287, 22.698], [1.271, 4.881, 19.374], [8.218, 11.127, 23.195], [6.468, 4.762, 22.898], [8.218, 1.994, 24.67], [2.967, 3.289, 24.293], [1.217, 11.126, 23.194], [9.971, 4.757, 22.894], [8.22, 5.873, 23.174], [1.22, 1.992, 24.67], [4.715, 9.677, 24.713], [9.966, 2.375, 20.628], [4.718, 1.991, 24.669], [4.736, 0.891, 20.936], [9.93, 3.758, 19.123], [6.466, 6.367, 18.971], [8.179, 3.42, 20.867], [6.468, 10.015, 22.906], [8.22, 4.436, 24.708], [6.468, 2.043, 22.711], [6.466, 8.533, 24.284], [2.925, 9.015, 19.068], [8.311, 10.183, 19.456], [6.725, 9.293, 15.97], [4.717, 5.873, 23.176], [2.966, 10.012, 22.902], [8.214, 6.147, 20.97], [9.968, 2.038, 22.712], [1.18, 8.68, 20.825], [8.215, 7.239, 24.648], [4.715, 8.673, 20.8], [2.957, 2.322, 20.609], [1.156, 6.163, 21.026], [8.32, 5.31, 17.232], [4.716, 4.434, 24.709], [8.205, 4.871, 19.355], [4.594, 10.122, 19.35], [6.454, 7.612, 20.603], [2.551, 2.966, 14.643], [0.904, 10.419, 17.054], [8.485, 10.6, 17.271], [9.924, 10.582, 16.129], [4.714, 3.418, 20.836], [6.726, 7.402, 17.096], [5.435, 4.018, 14.626], [10.432, 7.305, 16.4], [10.086, 5.698, 16.747], [10.016, 6.24, 18.941], [6.57, 1.558, 15.75], [2.983, 3.687, 19.043], [10.318, 4.578, 15.185], [5.42, 6.895, 15.272], [4.541, 5.389, 15.512], [7.403, 4.507, 14.701], [6.462, 3.806, 19.08], [2.87, 1.036, 18.991], [2.801, 2.017, 16.989], [4.185, 5.7, 12.656], [9.997, 0.976, 19.224], [9.91, 1.522, 14.928], [6.433, 10.798, 16.867], [4.698, 10.597, 17.278]]}, "run_times": ["melt and quench of 2 cells with the learned potential PET-MAD, 64 runs (168 atoms): 3,523 to 6,731 s each on 4 vCPUs (AMD EPYC, Intel Xeon).", "r²SCAN relaxation, 121 runs (168 atoms): 166 to 1,417 s each on 16 vCPUs (AMD EPYC, Intel Xeon).", "HSE06 single point, 3 runs (168 atoms): 482 to 1,076 s each on 16 vCPUs (AMD EPYC, Intel Xeon)."]}